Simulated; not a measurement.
{"formula": "Sc6NbAl5", "space_group": "Immm", "property": "plasma frequency and Fermi velocity", "method": {"name": "r²SCAN", "program": "The DFT code and BoltzTraP2 26.3.1", "known_error": "In our tests on 28 metals, its plasma frequencies missed the measured ones by 13% in the median and were mostly too high, most of all in the magnets Fe and FeSn, at 1.7 and 2.6 times the measured."}, "notes": ["BoltzTraP2 interpolated the bands from 2482 irreducible k-points. The sums over the Fermi surface are at 300 K, without spin–orbit coupling. The plasma frequency is Drude's, unscreened. All electrons are taken to have one mean free path λ, which isn't calculated. Correlations that make electrons heavier are left out.", "These are the figures of the magnetic order that is given, and can change much with that order.", "The remaining notes are on the crystal's structure and ground state.", "r²SCAN can give a metal moments that are too large, or that the real one lacks, and can choose the wrong order."], "caution": "The crystal's structure or ground state is in some doubt; see the notes after the results.", "structure": {"cell": {"a": 4.782, "b": 6.815, "c": 14.438}, "sites": [["Sc", "4g", 0, 0.2521, 0], ["Sc", "8l", 0, 0.2484, 0.3324], ["Nb", "2b", 0, 0.5, 0.5], ["Al", "2c", 0.5, 0.5, 0], ["Al", "4i", 0, 0, 0.1583], ["Al", "4j", 0.5, 0, 0.3336]], "relaxed_in": "r²SCAN", "starting_structure": "a calculated one from the Alexandria database"}, "values": {"plasma_frequency_eV": 1.78, "rms_fermi_velocity_1e5_m_per_s": 2.11, "resistivity_times_mean_free_path_1e-16_ohm_m2": 36.3, "lowest_plasma_frequency_eV": 1.22, "highest_plasma_frequency_eV": 2.19, "resistivity_times_mean_free_path_along_best_axis_1e-16_ohm_m2": 27.2, "resistivity_times_mean_free_path_along_worst_axis_1e-16_ohm_m2": 62.7}, "ground_state": {"method": "r²SCAN", "program": "dft", "energy_above_hull_meV_per_atom": 27, "magnetic_order": "antiferromagnetic", "kind_of_order_is_decided_in_this_method": false}, "notes_on_the_results": {"notes": ["The plasma frequency is 2.19 eV along b, 1.80 along a and 1.22 along c, with a root mean square of 1.78. On their own k-mesh, these sums have 0.54 states per eV and atom at the Fermi level.", "The resistivity times λ is 27.2 × 10⁻¹⁶ Ω m² along b, 33.3 along a and 62.7 along c, with a harmonic mean of 36.3.", "The remaining notes are on the crystal's structure and ground state.", "The magnetic order is undecided, since the lowest states are too close to rank with confidence."]}, "run_times": {"this_property": ["r²SCAN single point with band energies, 14 runs (24 atoms, 240 k-points, spin-polarised): from 47 s (bands at 53 k-points) to 2.8 min (bands at 496 k-points) on 16 vCPUs (AMD EPYC), summing to 28 min.", "BoltzTraP2, band interpolation and Boltzmann transport, 5 runs (24 atoms, 20 bands): from 4 s (53 irreducible k-points) to 31 s (2,482 irreducible k-points) on 4 vCPUs (Intel Xeon), summing to 54 s.", "Together these used 7.6 vCPU-hours."]}}